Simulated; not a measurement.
{"formula": "AgSn(SO4)2", "space_group": "R-3", "property": "magnetic ordering temperature, exchange couplings and magnons", "method": {"name": "r²SCAN fit to collinear orders' energies, with a classical Monte Carlo", "program": "The DFT code and UppASD 6.0.2", "known_error": "Our tests had too few crystals with such spins to give its error."}, "notes": ["The couplings are from the energies of collinear orders, with the relaxed crystal held. 6 runs were made, in cells of up to 24 atoms. The k-meshes have 60 to 98 points.", "They are fitted to E = −Σ J e·e over pairs of unit vectors, so a positive J favours parallel spins. There are 3 couplings, out to 9.2 Å, which take in those of longer bonds. The fit has no separate term for one bond within that reach, at 8.53 Å, so its coupling is either missing or taken in by others. They have as many terms as there are energies, so nothing tests the fit.", "The magnons are from linear spin-wave theory without anisotropy.", "The Curie–Weiss temperature is much rougher than an ordering temperature, and can have the wrong sign where couplings compete.", "A coupling's neighbours are the number of such pairs that an atom of its first site has, on average.", "With the same couplings, quantum spins S would have mean-field and Curie–Weiss temperatures (S + 1)/S times as large as these classical ones.", "The values leave out spin–orbit coupling.", "The remaining notes are on the crystal's structure and ground state.", "r²SCAN can choose the wrong magnetic order, or give one to a crystal that really has none."], "caution": "Some of these results are doubtful; see the notes after them.", "structure": {"cell": {"a": 4.923, "c": 21.672}, "sites": [["Ag", "3a", 0, 0, 0], ["Sn", "3b", 0, 0, 0.5], ["S", "6c", 0, 0, 0.2529], ["O", "6c", 0, 0, 0.3197], ["O", "18f", 0.0093, 0.2897, 0.7714]], "relaxed_in": "r²SCAN", "starting_structure": "a calculated one from the Alexandria database"}, "values": {"neel_temperature_K": 5.7, "mean_field_temperature_K": 7.7, "curie_weiss_temperature_K": -7.4, "model_keeps_the_order": true, "magnon_bandwidth_meV": 4.0, "fastest_magnon_speed_km_per_s": 4.3, "slowest_magnon_speed_km_per_s": 1.3, "mean_spins_with_what_they_induce_μB": {"Sn": 1.0}, "chief_couplings": [{"pair": "Sn–Sn", "distance_Å": 4.92, "neighbours": 6, "spins": "parallel", "J_meV": 0.01}, {"pair": "Sn–Sn", "distance_Å": 7.76, "neighbours": 6, "spins": "opposed", "J_meV": -0.32}, {"pair": "Sn–Sn", "distance_Å": 9.19, "neighbours": 6, "spins": "opposed", "J_meV": -0.01}]}, "ground_state": {"method": "r²SCAN", "program": "dft", "energy_above_hull_meV_per_atom": 108, "magnetic_order": "antiferromagnetic"}, "notes_on_the_results": {"notes": ["No d or f shell in it has a moment of over 0.25 μB, so the model takes the atoms with the largest moments for its spins. Such moments needn't act as rigid spins, so its temperatures may be far off.", "All of one atom's couplings add up to: Sn +1.99 meV. In such a sum each counts as positive where it favours this order. In the model, parallel spins lie 2.0 meV per spin above this order, with the structure held.", "In the model this order is stable against every small turn, so no spiral, canting or other order lies lower.", "The remaining notes are on the crystal's structure and ground state.", "In r²SCAN, a gap as narrow as this crystal's is often half the real one, or less."]}, "run_times": {"this_property": ["r²SCAN single point, 6 runs (24 atoms, spin-polarised): from 9 s (98 k-points) to 16 s (72 k-points) on 16 vCPUs (AMD EPYC), summing to 77 s.", "UppASD, classical Heisenberg Monte Carlo temperature scan with the model's ground state and spin waves (2 spins and 18 couplings per cell, supercells of some thousands of spins): 16 s on 16 vCPUs (Intel Xeon).", "Together these used 25 vCPU-minutes."]}}